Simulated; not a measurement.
{"material": "amorphous SiO₂/largely crystalline HfO₂ with an oxide layer of 50% Hg and 50% Sc", "family": "dipole layers between amorphous silica and largely crystalline hafnia", "design": {"dopant": "Sc", "codopant": "Hg", "share": 50}, "added_cations_1e14_per_cm2": {"Hg": 3.63, "Sc": 3.63}, "method": "Learned potentials made this structure. NEP89 quenched the two films, and PET-MAD relaxed them, and then, with every mass set to 25 u, melted the middle of the stack at 5000 K, held it at 3200 K for 4.5 ps, cooled it to 1400 K in 9 ps and then to 100 K, and relaxed it. r²SCAN at 500 eV (PAW, Γ point, dipole correction) then relaxed it for up to 12 steps, towards 0.12 eV/Å. Atoms tagged 0 stayed where the potentials put them, and those tagged 2 moved as one body. The undoped stacks' and crystalline oxides' values were calculated beforehand in the DFT code, with the same PAW files. A threshold shift is the vacuum step of a blank, which is the same stack with a layer of HfO₂, less this stack's.", "check_against_measurements": "This method missed its check: for six elements, differences between mean shifts were 0.32 V off, where 0.25 was allowed and predicting no change gives 0.44. That supports a large change's direction, and not its size. The other quantities are unchecked. No measured shift was compared for Hg. Measured with Sc alone, in other stacks: −0.05 V for a whole film of its oxide, with fixed charge taken out (Adachi et al., ECS Transactions 11(4), 157, 2007).", "limits": "There is no silicon channel, gate metal or fixed charge, and the layer was put at the interface by hand. The potentials have no explicit long-range electrostatics. PET-MAD's energies favour large dipoles more than r²SCAN's do, so it probably exaggerates differences between layers. The slab's free faces can set its gap. The melt's height is fixed by an assumed volume for each oxide, which the added thickness mostly repeats.", "note": "This is one small glass. Its step scatters from glass to glass by 0.6 to 1.2 V, depending on the layer, so only the mean of many is a prediction. A state's shares are as the DFT code divides it among the atoms, and another division would give other shares.", "zero_of_the_shifts": "The blank only adds HfO₂ to HfO₂, which should shift nothing, yet its vacuum step lies 0.26 ± 0.05 V from that of the stack with no layer, for an unknown cause. So the zero of these shifts is unsure by about that much, and those from the blank were mostly more negative than the measured ones.", "left_out_of_the_mean_because": "the gap was under 0.2 eV", "r2SCAN": {"vacuum_step_hafnia_less_silica_eV": -0.946, "slab_gap_eV": 0.063, "highest_filled_state_shares": {"Si": 0.01, "O": 0.94, "Hf": 0.02, "Sc": 0.02, "Hg": 0.01}, "lowest_empty_state_shares": {"Si": 0.02, "O": 0.93, "Hf": 0.01, "Sc": 0.01, "Hg": 0.03}, "threshold_shift_V": -0.295, "largest_force_left_eV_per_angstrom": 0.09, "dopants": {"Hg": {"effective_coordination_number": 1.81, "oxygen_bond_angstrom": 2.141, "share_of_its_oxygens_on_Si": 0.43, "share_of_its_oxygens_on_Hf": 0.43}, "Sc": {"effective_coordination_number": 5.49, "oxygen_bond_angstrom": 2.121, "share_of_its_oxygens_on_Si": 0.44, "share_of_its_oxygens_on_Hf": 0.5}}, "Si_O_Si_bridges": 43, "oxygens_on_one_Si": 11, "O_O_bonds": 0}, "structure_from_the_learned_potentials": {"cell_angstrom": [10.5, 10.5, 29.0], "elements": "Si Si O O O O Si Si O Si Si Si O O Si O O O O O Si Si Si O Si Si O O Si Si O Si O O O O O Si Si O O O O O O O O O O O Si O Si O O O Si O O O Si O O O O O O O O Si Si O O O O O Hf Hf Hf O O O Hf O O O O O Hf O Hf O Hf O O O O Hf O O Hf O Hf Hf Hf O O Hf Hf O Hf O O O O O Hf O O O O O Hf Hf Hf O Hf O Hf O O O O O O Hf O O O O O Hf O Hf Sc O O O O O Sc Hg Hg O Sc Hg O O O O Hg Sc", "tags": "111011101000100000101010100111110001000011100110010010100101111001100101112111111212122221212121122212221112112222121112212121122211112222221121111111111111111111", "positions_angstrom": [[2.002, 0.15, 12.292], [8.169, 0.987, 9.235], [1.803, 5.686, 9.569], [2.651, 1.291, 7.252], [3.109, 9.742, 13.116], [2.567, 9.256, 16.164], [4.795, 9.766, 13.394], [8.625, 1.405, 6.143], [9.187, 3.877, 10.949], [2.862, 2.906, 7.183], [1.826, 6.92, 8.536], [10.411, 3.842, 6.093], [4.441, 6.238, 12.8], [6.499, 3.457, 7.416], [7.624, 4.631, 7.46], [4.256, 3.054, 6.262], [7.015, 5.874, 6.636], [8.949, 10.359, 5.72], [7.59, 7.241, 13.041], [7.37, 8.236, 5.595], [8.476, 1.276, 16.353], [3.783, 0.12, 7.29], [2.941, 4.579, 9.923], [3.461, 9.398, 6.259], [7.151, 8.338, 11.822], [7.291, 8.768, 8.801], [8.755, 1.414, 7.786], [8.436, 4.2, 13.365], [9.393, 0.214, 11.875], [7.724, 3.85, 10.262], [7.188, 2.324, 16.593], [4.552, 6.724, 11.262], [2.096, 7.242, 5.39], [6.136, 8.044, 7.911], [7.091, 1.838, 5.657], [2.955, 3.992, 13.829], [9.135, 4.276, 7.006], [0.604, 6.722, 5.877], [6.324, 7.329, 6.447], [3.176, 3.6, 8.641], [2.239, 1.665, 12.777], [0.408, 10.283, 12.414], [7.427, 2.308, 9.808], [7.843, 4.937, 9.024], [9.776, 2.42, 5.511], [7.741, 8.296, 10.258], [1.629, 8.363, 9.249], [1.421, 3.504, 6.676], [3.222, 7.095, 7.712], [9.33, 0.446, 10.238], [3.409, 7.758, 6.234], [8.639, 8.682, 7.842], [9.449, 3.317, 12.472], [4.869, 7.239, 5.726], [3.737, 8.041, 10.708], [10.0, 7.893, 5.612], [8.78, 8.806, 6.193], [2.378, 10.396, 10.752], [7.026, 10.352, 9.049], [6.524, 4.063, 11.39], [2.07, 3.304, 12.717], [6.158, 6.921, 11.216], [2.524, 3.694, 11.19], [5.224, 0.85, 7.066], [3.758, 9.966, 8.751], [0.484, 3.602, 12.854], [4.242, 5.48, 10.233], [0.204, 5.249, 5.256], [0.657, 6.54, 7.494], [2.912, 9.164, 9.873], [5.748, 2.313, 6.544], [8.336, 9.57, 12.316], [1.221, 0.788, 18.103], [3.74, 2.516, 19.588], [7.864, 2.536, 23.738], [8.111, 10.186, 16.466], [7.158, 5.975, 17.622], [4.748, 4.332, 19.557], [4.848, 7.761, 19.651], [6.235, 9.323, 20.059], [3.134, 2.676, 16.17], [2.615, 6.04, 23.732], [10.137, 7.928, 19.525], [10.306, 2.538, 23.681], [3.678, 9.521, 19.962], [7.866, 6.034, 23.733], [2.608, 9.539, 23.736], [10.26, 7.791, 21.724], [9.011, 7.788, 23.311], [5.87, 4.118, 14.373], [6.424, 9.535, 22.211], [1.01, 2.553, 20.067], [9.012, 0.785, 23.313], [0.585, 6.068, 20.005], [7.537, 4.282, 21.921], [0.975, 7.844, 18.061], [0.953, 9.551, 20.06], [3.758, 0.787, 23.311], [5.01, 0.786, 21.726], [7.539, 0.783, 21.925], [4.876, 0.768, 19.576], [5.011, 7.785, 21.724], [3.758, 7.788, 23.308], [3.761, 4.288, 23.313], [10.248, 0.928, 19.515], [6.104, 6.103, 19.991], [6.006, 7.975, 17.748], [1.175, 6.04, 22.205], [7.442, 9.419, 18.237], [6.146, 2.639, 20.156], [6.424, 6.034, 22.21], [7.538, 7.787, 21.923], [5.01, 4.286, 21.728], [10.262, 0.787, 21.725], [8.487, 7.473, 18.417], [10.307, 6.04, 23.678], [2.236, 5.988, 18.155], [9.204, 1.594, 17.815], [2.806, 6.286, 16.107], [2.288, 7.791, 21.917], [2.29, 0.79, 21.92], [5.109, 0.842, 13.694], [6.424, 2.533, 22.211], [7.503, 2.732, 18.632], [1.172, 9.54, 22.206], [6.605, 0.764, 18.532], [4.364, 7.649, 16.197], [10.302, 9.54, 23.68], [1.175, 2.539, 22.208], [2.613, 2.539, 23.737], [8.976, 2.501, 20.054], [9.035, 9.743, 19.428], [8.554, 4.624, 18.628], [3.814, 0.45, 17.917], [5.049, 9.535, 23.678], [9.012, 4.284, 23.308], [5.055, 2.535, 23.685], [5.057, 6.039, 23.684], [7.86, 9.536, 23.744], [2.289, 4.289, 21.921], [3.485, 6.028, 19.82], [10.221, 4.17, 19.606], [10.261, 4.285, 21.723], [2.353, 9.6, 18.388], [7.777, 3.729, 15.187], [6.145, 4.236, 18.107], [5.442, 6.024, 16.206], [9.133, 2.037, 15.128], [9.074, 1.714, 12.447], [1.024, 4.305, 18.067], [3.983, 4.439, 15.482], [3.014, 0.752, 15.527], [0.88, 8.234, 15.408], [3.566, 4.46, 17.848], [2.399, 2.619, 18.074], [5.816, 2.398, 12.584], [3.524, 7.81, 18.069], [5.779, 9.226, 12.216], [8.121, 5.505, 16.021], [4.966, 8.866, 14.728], [9.232, 7.526, 14.291], [6.379, 5.526, 12.945]]}, "structure_after_r2SCAN": {"cell_angstrom": [10.5, 10.5, 29.0], "elements": "Si Si O O O O Si Si O Si Si Si O O Si O O O O O Si Si Si O Si Si O O Si Si O Si O O O O O Si Si O O O O O O O O O O O Si O Si O O O Si O O O Si O O O O O O O O Si Si O O O O O Hf Hf Hf O O O Hf O O O O O Hf O Hf O Hf O O O O Hf O O Hf O Hf Hf Hf O O Hf Hf O Hf O O O O O Hf O O O O O Hf Hf Hf O Hf O Hf O O O O O O Hf O O O O O Hf O Hf Sc O O O O O Sc Hg Hg O Sc Hg O O O O Hg Sc", "tags": "111011101000100000101010100111110001000011100110010010100101111001100101112111111212122221212121122212221112112222121112212121122211112222221121111111111111111111", "positions_angstrom": [[2.023, 0.254, 12.277], [8.167, 0.998, 9.228], [1.814, 5.699, 9.581], [2.651, 1.291, 7.252], [3.165, 9.87, 13.069], [2.68, 9.512, 16.093], [4.832, 9.946, 13.325], [8.625, 1.405, 6.143], [9.221, 3.905, 10.921], [2.862, 2.906, 7.183], [1.826, 6.92, 8.536], [10.411, 3.842, 6.093], [4.455, 6.221, 12.751], [6.499, 3.457, 7.416], [7.624, 4.631, 7.46], [4.256, 3.054, 6.262], [7.015, 5.874, 6.636], [8.949, 10.359, 5.72], [7.608, 7.392, 13.037], [7.37, 8.236, 5.595], [8.575, 1.528, 16.31], [3.783, 0.12, 7.29], [2.959, 4.599, 9.895], [3.461, 9.398, 6.259], [7.178, 8.5, 11.852], [7.291, 8.768, 8.801], [8.755, 1.414, 7.786], [8.458, 4.376, 13.301], [9.423, 0.333, 11.87], [7.757, 3.852, 10.24], [7.278, 2.571, 16.531], [4.499, 6.757, 11.211], [2.096, 7.242, 5.39], [6.136, 8.044, 7.911], [7.091, 1.838, 5.657], [2.984, 4.167, 13.807], [9.135, 4.276, 7.006], [0.604, 6.722, 5.877], [6.324, 7.329, 6.447], [3.176, 3.6, 8.641], [2.267, 1.771, 12.786], [0.426, 10.41, 12.425], [7.426, 2.317, 9.814], [7.843, 4.937, 9.024], [9.776, 2.42, 5.511], [7.71, 8.281, 10.277], [1.612, 8.372, 9.241], [1.421, 3.504, 6.676], [3.222, 7.095, 7.712], [9.352, 0.516, 10.234], [3.409, 7.758, 6.234], [8.639, 8.682, 7.842], [9.471, 3.419, 12.466], [4.869, 7.239, 5.726], [3.687, 8.076, 10.724], [10.0, 7.893, 5.612], [8.78, 8.806, 6.193], [2.346, 10.453, 10.731], [7.026, 10.352, 9.049], [6.556, 4.134, 11.352], [2.091, 3.401, 12.71], [6.095, 7.042, 11.277], [2.58, 3.746, 11.196], [5.224, 0.85, 7.066], [3.758, 9.966, 8.751], [0.509, 3.71, 12.854], [4.262, 5.514, 10.187], [0.204, 5.249, 5.256], [0.657, 6.54, 7.494], [2.874, 9.202, 9.864], [5.748, 2.313, 6.544], [8.35, 9.7, 12.287], [1.343, 1.115, 18.02], [3.805, 2.82, 19.46], [7.946, 2.87, 23.658], [8.212, 10.451, 16.412], [7.223, 6.282, 17.618], [4.829, 4.638, 19.482], [4.928, 8.072, 19.594], [6.308, 9.649, 19.97], [3.239, 2.953, 16.062], [2.696, 6.375, 23.652], [10.213, 8.257, 19.47], [10.388, 2.873, 23.601], [3.747, 9.871, 19.874], [7.948, 6.369, 23.653], [2.69, 9.874, 23.656], [10.342, 8.126, 21.644], [9.093, 8.122, 23.231], [5.941, 4.36, 14.375], [6.506, 9.87, 22.131], [1.096, 2.896, 19.947], [9.094, 1.119, 23.233], [0.695, 6.398, 19.898], [7.619, 4.617, 21.842], [1.041, 8.17, 17.976], [1.038, 9.877, 19.968], [3.84, 1.121, 23.231], [5.092, 1.12, 21.646], [7.621, 1.118, 21.845], [4.976, 1.108, 19.512], [5.093, 8.119, 21.644], [3.84, 8.123, 23.228], [3.842, 4.622, 23.233], [10.343, 1.243, 19.449], [6.196, 6.424, 19.853], [6.072, 8.285, 17.676], [1.256, 6.375, 22.125], [7.528, 9.713, 18.192], [6.212, 2.961, 20.066], [6.506, 6.369, 22.13], [7.62, 8.121, 21.843], [5.092, 4.62, 21.648], [10.344, 1.121, 21.645], [8.553, 7.781, 18.397], [10.389, 6.374, 23.598], [2.293, 6.322, 18.138], [9.314, 1.892, 17.744], [2.902, 6.6, 16.041], [2.37, 8.125, 21.837], [2.371, 1.124, 21.84], [5.125, 1.026, 13.628], [6.505, 2.867, 22.131], [7.587, 3.038, 18.571], [1.254, 9.875, 22.126], [6.705, 1.078, 18.47], [4.456, 7.971, 16.186], [10.384, 9.875, 23.601], [1.257, 2.873, 22.128], [2.695, 2.874, 23.657], [9.058, 2.824, 19.976], [9.122, 10.064, 19.361], [8.633, 4.936, 18.535], [3.976, 0.668, 17.814], [5.131, 9.87, 23.599], [9.093, 4.618, 23.229], [5.137, 2.87, 23.605], [5.139, 6.374, 23.604], [7.942, 9.87, 23.664], [2.371, 4.623, 21.842], [3.567, 6.324, 19.763], [10.291, 4.5, 19.54], [10.343, 4.619, 21.643], [2.408, 9.893, 18.318], [7.831, 4.001, 15.173], [6.217, 4.517, 18.014], [5.492, 6.302, 16.161], [9.197, 2.316, 15.072], [9.087, 1.821, 12.459], [1.083, 4.642, 17.976], [4.106, 4.778, 15.504], [3.172, 0.986, 15.538], [1.001, 8.404, 15.313], [3.627, 4.78, 17.754], [2.397, 2.993, 18.036], [5.836, 2.51, 12.484], [3.582, 8.105, 18.044], [5.805, 9.406, 12.138], [8.141, 5.794, 15.966], [5.079, 9.07, 14.65], [9.285, 7.694, 14.295], [6.521, 5.601, 12.898]]}, "run_times": ["melt and quench of 2 cells with the learned potential PET-MAD, 64 runs (162 atoms): 2,800 to 8,957 s each on 4 vCPUs (AMD EPYC, Intel Xeon).", "r²SCAN relaxation, 122 runs (162 atoms): 133 to 1,452 s each on 16 vCPUs (AMD EPYC, Intel Xeon).", "HSE06 single point, 2 runs (162 atoms): 422 to 810 s each on 16 vCPUs (AMD EPYC, Intel Xeon)."]}